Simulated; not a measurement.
{"formula": "Ce7Ni3", "space_group": "P6_3mc", "property": "the elastic constants, and the bulk, shear and Young's moduli", "method": {"name": "small strains, starting from the crystal as relaxed in revPBE+D3", "program": "our DFT code", "run_in": "revPBE+D3", "as_run": ["Our DFT code strained the relaxed crystal, in revPBE+D3."], "in_general": "The cell is strained slightly along each independent direction, its atoms are relaxed, and the elastic constants are read from the stresses, in the ground state's own method and magnetic order. The moduli are Hill's means for a dense polycrystal at 0 K. They say how a perfect crystal gives at first, and nothing of when it yields or breaks. Our DFT code, VASP or ABINIT gives the forces and stresses, and our own scripts fit the constants to them. Outside our DFT code they also relax the atoms, and they correct VASP's stress for its cutoff."}, "notes": ["Our DFT code strained the relaxed crystal, in revPBE+D3."], "caution": "Some of these results are doubtful; see the notes after them.", "values": {"bulk_modulus_in_GPa": 58, "shear_modulus_in_GPa": 17, "Young's_modulus_in_GPa": 47}, "structure": {"cell": {"a": 9.258, "c": 5.87}, "sites": [["Ce", "2b", "1/3", "2/3", 0], ["Ce", "6c", 0.1296, 0.8704, 0.1749], ["Ce", "6c", 0.4588, 0.5412, 0.4329], ["Ni", "6c", 0.1879, 0.8121, 0.715]], "relaxed_in": "revPBE+D3", "starting_structure": "a measured one from the Crystallography Open Database"}, "notes_on_the_results": {"notes": ["Elastic constants in GPa (atoms relaxed under strains of about 2%, x along a and y in the plane of a and b): C₁₁ = 76.4, C₁₂ = 47.3, C₁₃ = 44.9, C₃₃ = 95.3, C₄₄ = 17.4.", "A polycrystal, by Hill's mean: bulk modulus 57.8 GPa, shear modulus 17.1 GPa, Young's modulus 46.6 GPa, Poisson's ratio 0.37.", "A strain moves atoms by up to 0.07 Å, so a constant may depend on the strain's size."]}, "run_times": {"this_calculation": ["Our DFT code, revPBE+D3 relaxation in a fixed cell for the elastic constants, 5 runs (20 atoms, 768 k-points): from 3.6 min (4 steps) to 42 min (6 steps) on 16 vCPUs, summing to 98 min.", "Our DFT code, revPBE+D3 single point for the elastic constants (20 atoms, 768 k-points): 77 s on 16 vCPUs (AMD EPYC).", "Together these used 26 vCPU-hours."]}}